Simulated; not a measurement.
{"formula": "Nd4Cu2O7", "space_group": "C2/m", "property": "lattice thermal conductivity", "of": {"temperature_K": 300}, "method": {"name": "the phonons' Boltzmann equation with three-phonon, four-phonon and isotope scattering, and wave-like tunnelling between branches, on forces from r²SCAN", "program": "Our DFT code, phono3py 4.13 and FourPhonon 1.3, with our own scripts for the force constants", "known_error": "In our test of r²SCAN near 300 K on 7 crystals with such strongly damped phonons, it was typically a factor of 1.4 from the measured value, and mostly too low."}, "notes": ["The crystal is taken as perfectly ordered, and any mixing of its elements on one kind of site, as in a solid solution, would usually lower the conductivity, and greatly if their masses differ widely.", "The conductivity is a mean over directions, for the perfect lattice as it is at 0 K, whether or not that survives to this temperature.", "The force constants were fitted to the forces in 108 randomly displaced supercells, with Born charges found by perturbation theory in our DFT code with r²SCAN.", "The strongest bonds set the cubic forces' share, which says little of a loosely held atom.", "The carriers' medians are weighted by the heat that each mode carries, and that of the free path needn't be the product of the other two. These medians follow whichever modes still carry the heat, so more scattering can raise them.", "The carriers' speed along a direction is only its part that way, and the figures that name no direction are of the mean.", "Branches are counted from the lowest at each wavevector.", "The phonons' mesh has 546 wavevectors, and a listed mode's share of the heat is that of all its equivalent wavevectors together. The modes nearest Γ also stand for the longer waves that the mesh misses, so their shares, and those of the lowest frequencies, depend on the mesh. The four-phonon rates are sampled at random, so the lifetime and share of a mode that is scattered mostly that way can be far off.", "Tunnelling between branches is in the conductivity, and is left out of the shares of the heat and of the medians.", "The 4f levels of Nd, which scatter phonons and hold heat in a real crystal, are left out.", "An element's sites are numbered in the order in which the structure lists them.", "Wavevectors q are in the reciprocal axes of the conventional cell.", "Our tests of these vibrations against measurement had no crystal with a partly filled 4f shell in the core.", "The remaining notes are on the crystal's structure and ground state.", "Nd is calculated as trivalent, with its 4f electrons held in the core, so their moment and levels are left out. Its PAW file is pslibrary's, regenerated with an added f projector that was set by agreement with VASP.", "r²SCAN binds monovalent Cu in oxides too weakly against divalent Cu and the metal, by about 0.1 eV for each Cu atom in our test against measurement. So it makes Cu₂O unstable against CuO and Cu, though the real one is stable.", "r²SCAN puts Cu's and Ag's filled d levels too high, so such a compound's gap is typically 0.8 to 1.5 eV too narrow, and can close."], "caution": "Some of these results are doubtful; see the notes after them.", "values": {"conductivity_W_per_m_K": 2.9, "conductivity_by_axis_W_per_m_K": {"a": 1.8, "b": 4.2, "c": 3.1}, "principal_conductivities_W_per_m_K": [1.5, 3.1, 4.2], "isotopically_pure_conductivity_W_per_m_K": 3.0, "conductivity_in_100_nm_grains_W_per_m_K": 2.4, "conductivity_by_axis_within_one_100_nm_grain_W_per_m_K": {"a": 1.5, "b": 3.3, "c": 2.6}, "frequency_below_which_heat_is_carried_in_100_nm_grains_cm-1": {"50%": 106, "90%": 426}, "percent_of_heat_by_the_lowest_three_branches_in_100_nm_grains": 38, "lattice_thermal_diffusivity_mm2_per_s": 1.3, "isochoric_heat_capacity_MJ_per_m3_K": 2.35, "heat_carriers": {"median_free_path_nm": 5.3, "median_speed_km_per_s": 2.7, "median_lifetime_ps": 2.6, "percent_of_heat_capacity_that_carries_half_the_heat": 2.5}, "heat_carriers_along_the_best_direction": {"median_speed_km_per_s": 2.3, "median_lifetime_ps": 2.3, "percent_of_heat_capacity_that_carries_half_the_heat": 2.1}, "heat_carriers_along_the_worst_direction": {"median_speed_km_per_s": 1.6, "median_lifetime_ps": 3.8, "percent_of_heat_capacity_that_carries_half_the_heat": 0.44}, "frequency_below_which_heat_is_carried_cm-1": {"50%": 74, "90%": 409}, "percent_of_heat_by_frequency_cm-1": {"0 to 50": 39, "50 to 100": 19, "100 to 150": 13, "150 to 200": 4, "200 to 250": 3, "250 to 300": 1, "300 to 350": 3, "350 to 400": 7, "400 to 450": 6, "450 to 500": 2, "over 500": 3}, "percent_of_heat_by_branch": {"1": 11, "2": 32, "3": 7, "4": 3, "5": 2, "6": 3, "7 to 39": 42}, "modes_that_carry_the_most_heat": [{"branch": 2, "at": "q = (0, 1/13, 0)", "equivalent_wavevectors": 2, "frequency_cm-1": 22, "speed_km_per_s": 3.2, "lifetime_ps": 170, "percent_of_heat": 9.3}, {"branch": 2, "at": "q = (0, 0, 1/7)", "equivalent_wavevectors": 2, "frequency_cm-1": 19, "speed_km_per_s": 3.2, "lifetime_ps": 89, "percent_of_heat": 4.1}, {"branch": 2, "at": "q = (1/3, 1/13, −1/7)", "equivalent_wavevectors": 4, "frequency_cm-1": 35, "speed_km_per_s": 3.1, "lifetime_ps": 18, "percent_of_heat": 1.8}, {"branch": 2, "at": "q = (0, 2/13, 0)", "equivalent_wavevectors": 2, "frequency_cm-1": 43, "speed_km_per_s": 3.0, "lifetime_ps": 46, "percent_of_heat": 1.7}, {"branch": 2, "at": "q = (1/3, 0, −1/7)", "equivalent_wavevectors": 2, "frequency_cm-1": 27, "speed_km_per_s": 2.8, "lifetime_ps": 28, "percent_of_heat": 1.5}, {"branch": 3, "at": "q = (0, 0, 1/7)", "equivalent_wavevectors": 2, "frequency_cm-1": 31, "speed_km_per_s": 5.3, "lifetime_ps": 12, "percent_of_heat": 1.4}, {"branch": 2, "at": "q = (1/3, 1/13, 0)", "equivalent_wavevectors": 4, "frequency_cm-1": 35, "speed_km_per_s": 3.0, "lifetime_ps": 14, "percent_of_heat": 1.3}, {"branch": 1, "at": "q = (0, 0, 1/7)", "equivalent_wavevectors": 2, "frequency_cm-1": 14, "speed_km_per_s": 3.1, "lifetime_ps": 30, "percent_of_heat": 1.3}], "heat_capacity_weighted_anharmonic_linewidth_percent_of_frequency": 5.3, "that_linewidth_without_four_phonon_scattering_percent": 3.2, "cubic_forces_at_classical_thermal_displacements_percent_of_harmonic": 18, "four_phonon_percent_of_heat_carrying_phonons_scattering": 18, "tunnelling_percent_of_conductivity": 15}, "structure": {"cell": {"a": 12.765, "b": 3.772, "c": 8.484, "beta": 109.48}, "sites": [["Nd", "4i", 0.3421, 0, 0.6812], ["Nd", "4i", 0.3573, 0, 0.1667], ["Cu", "2a", 0, 0, 0], ["Cu", "2c", 0, 0, 0.5], ["O", "2b", 0, 0.5, 0], ["O", "4i", 0.0093, 0, 0.292], ["O", "4i", 0.2534, 0, 0.8805], ["O", "4i", 0.2747, 0, 0.3846]], "relaxed_in": "r²SCAN", "starting_structure": "a calculated one from the Materials Project"}, "ground_state": {"method": "r²SCAN", "program": "our DFT code", "energy_above_hull_meV_per_atom": 38, "magnetic_order_without_4f_moments": "none"}, "notes_on_the_results": {"notes": ["The direction of the lowest principal value lies 4° from the normal to b and c.", "The conductivity would be 32% higher without four-phonon scattering, and 1% lower in the relaxation-time approximation.", "Our own correction for the longest sound waves, which phono3py's mesh samples poorly, gives 9% of the conductivity.", "The grains' walls are taken to scatter every phonon. The conductivity in grains includes 0.45 W/(m K) of tunnelling, which was calculated again with the walls' scattering added to the modes' widths. The values by axis within one grain include tunnelling.", "Tunnelling isn't calculated again for the mean values without four-phonon scattering and with one isotope of each element, but is held at 0.45 W/(m K).", "By the fitted force constants, the lowest optical mode at Γ is 61 cm⁻¹, with 49% of its kinetic energy on Nd (32% on Nd1 and 17% on Nd2), 30% on Cu (17% on Cu2 and 13% on Cu1) and 21% on O; and the lowest mode of the waves that double the cell, at the zone-boundary point q = (1, 0, 0), is 42 cm⁻¹, moving the atoms mostly along c, with 91% of its kinetic energy on Nd (49% on Nd1 and 42% on Nd2). A mode can be low because its atoms are heavy, so these shares needn't show which atom is held most loosely.", "At 300 K its phonons are strongly damped. Heat then also shifts their frequencies, which is left out, and can change the value by a third or more.", "A separate calculation of its harmonic spectrum, by frozen waves, found no imaginary mode at its own wavevectors."]}, "run_times": {"this_property": ["Drawing of randomly displaced supercells: 1 s on 4 vCPUs (AMD EPYC).", "Our DFT code, r²SCAN single point, 88 runs: from 8 s (52 atoms, 2×2×2 k-mesh) to 46 s (65 atoms, 24 k-points) on 16 vCPUs, summing to 22 min.", "Our DFT code, r²SCAN single point, 24 runs (39 atoms): from 20 s (2×2×2 k-mesh) to 37 s (12 k-points) on 4 vCPUs (AMD EPYC), summing to 11 min.", "Our DFT code, r²SCAN DFPT permittivity and Born charges with their ground state (13 atoms, 108 k-points, 160-point k-mesh for the field's response in a reduced basis): 1.8 min on 16 vCPUs (AMD EPYC).", "phono3py and FourPhonon, phonon Boltzmann transport with three-phonon scattering and randomly sampled four-phonon processes, after a fit of force constants to given forces (13 atoms, 546 three-phonon q-points): 5.9 min on 16 vCPUs (AMD EPYC).", "Together these used 8.7 vCPU-hours."]}}